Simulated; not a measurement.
{"formula": "TiRh3", "space_group": "Pm-3m", "property": "sound speeds, the Debye temperature, and rough estimates of the thermal conductivity", "method": {"name": "Christoffel's equation for sound, starting from the crystal as relaxed in OFR2", "program": "VASP 6.6.1", "run_in": "OFR2", "by_quantity": ["Debye temperature, longitudinal speed of sound, transverse speed of sound: OFR2, from the elastic constants"], "in_general": "The elastic constants, from strained cells in the ground state's own method, give the speeds and the Debye temperature. Cahill's model gives the conductivity of a glass, and Slack's formula a rough one for the crystal, with no scattering calculated and the anharmonicity guessed from Poisson's ratio. In our test on 51 measured crystals, with r²SCAN's elastic constants, Slack's was typically off by a factor of 2.6, either way. The ground state's own program gives the stresses. Our own scripts fit the elastic constants to them, and apply the published formulas."}, "values": {"longitudinal_sound_speed_of_a_polycrystal_in_km/s": 6.44, "shear_sound_speed_of_a_polycrystal_in_km/s": 3.62, "Debye_mean_of_the_sound_speeds_in_km/s": 3.99, "highest_sound_speed_in_any_direction_in_km/s": 6.84, "lowest_sound_speed_in_any_direction_in_km/s": 2.96, "acoustic_impedance_of_a_polycrystal_in_MRayl": 69.1, "Debye_temperature_from_the_elastic_constants_in_K": 495, "least_lattice_thermal_conductivity_at_300_K_by_Cahill's_model_in_W/(m_K)": 1.11, "lattice_thermal_conductivity_at_300_K_by_Slack's_formula_in_W/(m_K)": null}, "structure": {"cell": {"a": 3.807}, "sites": [["Ti", "1a", 0, 0, 0], ["Rh", "3c", 0, 0.5, 0.5]], "relaxed_in": "OFR2", "starting_structure": "a measured one from the Crystallography Open Database"}, "notes_on_the_results": {"notes": ["Sound, from the elastic constants by VASP's OFR2: in a polycrystal 6.44 km/s lengthwise and 3.62 in shear, from a bulk modulus of 258 GPa, a shear modulus of 140 GPa and a density of 10.74 g/cm³. Its acoustic impedance is 69.1 MRayl.", "The three waves' speeds in km/s are 5.98, 4.13 and 4.13 along a. Over all directions they range from 2.96 to 6.84.", "Debye temperature: 495 K, from a mean speed of 3.99 km/s, which is over the single crystal's directions and weights the slowest waves most.", "Cahill's model gives 1.11 W/(m K) at 300 K for the conductivity that its lattice would have as a glass, which is roughly the least that it could have.", "In OFR2 it is a metal, whose electrons carry and scatter heat, so Slack's estimate is left out."]}, "run_times": {"this_calculation": ["The learned potential PET-OMat, finite-difference Hessian to precondition DFT's relaxation, 2 runs (4 atoms): 1 s each on 4 vCPUs (AMD EPYC).", "VASP, OFR2 relaxation in a fixed cell for the elastic constants, 2 runs (4 atoms, 19×19×19 k-mesh, 1 step): 4.2 to 4.3 min each on 32 vCPUs (AMD EPYC).", "Together these used 4.6 vCPU-hours."]}}